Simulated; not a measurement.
{"formula": "NbI5", "space_group": "P-1", "property": "relaxed structure and ground state", "method": {"name": "BEEF-vdW", "program": "VASP 6.6.1", "in_general": "The crystal is relaxed with density functional theory in VASP, a plane-wave PAW code, using BEEF-vdW, a nonlocal van der Waals functional that was trained on molecules, solids and surfaces, with spin. DFT starts from a learned potential's guess (PET-MAD or PET-OMat) where that lies near the starting structure, and from the starting structure too where the guess goes far. A few collinear magnetic orders are tried wherever a moment survives, and the relaxation keeps the starting symmetry unless such an order lowers it. All this is at 0 K, for perfectly ordered crystals, without zero-point energy, spin–orbit coupling or a Hubbard U. VASP gives the energies, forces and stresses, and our own optimiser moves the atoms and the cell, with the stress corrected for the finite cutoff.", "caveats": ["Spin–orbit coupling, which is left out, may narrow this gap. In our tests on 207 iodides, pooled over methods from PBE and r²SCAN to hybrids and G₀W₀, it took 0.2 eV off the gap in the median, and up to 0.5."]}, "values": {"volume_Å3_per_atom": 46.64, "density_g_per_cm3": 4.32, "formation_energy_eV_per_atom": -0.441, "band_gap_eV": 0.94, "least_direct_gap_eV": 1.0, "magnetic_order": "none"}, "structure": {"cell": {"a": 7.532, "b": 8.155, "c": 10.959, "alpha": 109.62, "beta": 91.4, "gamma": 115.74}, "sites": [["Nb", "2i", 0.1032, 0.2174, 0.219], ["I", "2i", 0.0719, 0.8186, 0.575], ["I", "2i", 0.1209, 0.6288, 0.8521], ["I", "2i", 0.2283, 0.1757, 0.9578], ["I", "2i", 0.302, 0.014, 0.2468], ["I", "2i", 0.4358, 0.5666, 0.3237]], "relaxed_in": "BEEF-vdW", "starting_structure": "a measured one from the Crystallography Open Database", "before_relaxation": {"space_group": "P-1", "cell": {"a": 6.977, "b": 7.591, "c": 10.322, "alpha": 109.07, "beta": 90.93, "gamma": 116.17}, "sites": [["Nb", "2i", 0.1066, 0.2243, 0.2242], ["I", "2i", 0.0781, 0.8134, 0.5585], ["I", "2i", 0.1271, 0.6116, 0.8508], ["I", "2i", 0.2483, 0.1893, 0.9545], ["I", "2i", 0.3154, 0.0051, 0.2512], ["I", "2i", 0.4618, 0.5921, 0.3364]]}}, "measured": ["Measured at an unlisted temperature: a = 6.977 Å, b = 7.591 Å, c = 10.322 Å, α = 109.07°, β = 90.93° and γ = 116.17° (Zeitschrift für Naturforschung B 35, 12, 1980; COD 7221145). The relaxed volume is 22.9% larger. In the measured cell, the relaxed fractional coordinates put every atom within 0.20 Å of its measured place."], "notes_on_the_results": {"notes": ["Relaxed NbI₅: space group P-1, 12 atoms in the primitive cell, 46.64 Å³ per atom, 4.32 g/cm³", "Neighbours: Nb has 6 I at 2.68 to 2.99 Å [NbI₆ octahedron, uneven bonds, angles 78 to 104°]. I1 has 1 Nb at 2.68 Å. I2 has 1 Nb at 2.73 Å. I3 has 2 Nb at 2.98 and 2.99 Å (102° apart). I4 has 1 Nb at 2.75 Å. I5 has 1 Nb at 2.68 Å.", "The strongest bonds, judged by their lengths, form separate Nb₂I₁₀ groups, and the shortest contact between those is I–I at 4.31 Å.", "Formation energy: −0.441 eV per atom, from bcc Nb (space group Im-3m) and solid I₂ (space group Cmce).", "Magnetism: no moments survive from a start with parallel spins.", "Band gap (BEEF-vdW): 0.94 eV, indirect, from a point near k = (0.17, −0.2, 0.1) to the zone-boundary point k = (0.5, 0, −0.5). The least direct gap is 1.00 eV, at a point near k = (0.26, −0.25, 0.15). Spin–orbit coupling, which is left out, may narrow this gap. In our tests on 207 iodides, pooled over methods from PBE and r²SCAN to hybrids and G₀W₀, it took 0.2 eV off the gap in the median, and up to 0.5. Here k is in the reciprocal axes of the conventional cell."]}, "run_times": {"this_calculation": ["VASP, BEEF-vdW single point, 2 runs (12 atoms): 2.4 min (12 k-points, spin-polarised, light settings) and 8.4 min (4×4×4 k-mesh) on 16 vCPUs (AMD EPYC).", "The learned potential PET-OMat, finite-difference Hessian to precondition DFT's relaxation, 2 runs (12 atoms): 10 to 11 s each on 4 vCPUs (AMD EPYC).", "VASP, BEEF-vdW relaxation, 2 runs (12 atoms): 8.5 min (24 k-points, 5 steps) and 16 min (48 k-points, 3 steps) on 16 vCPUs.", "VASP, BEEF-vdW single point with band energies (12 atoms, 48 k-points, bands at 213 k-points): 14 min on 16 vCPUs (AMD EPYC).", "Together these used 13 vCPU-hours."]}}